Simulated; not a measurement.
{"formula": "Sm3Ni6Ga2", "space_group": "Im-3m", "property": "optical response and colour of a metal", "method": {"name": "r²SCAN", "program": "our DFT code", "known_error": "In our tests on 21 metals, its reflectance near 633 nm missed the measured one by 4 percentage points in the median, but by 19 to 28 in copper, TiN and AuAl₂, and in an earlier test by 38 in VN."}, "notes": ["The spectrum is that of independent particles, without local fields or spin–orbit coupling. The free electrons' damping isn't calculated, but taken as 0.1 eV. The transitions between bands are smeared by 0.1 eV, and their lifetimes, which would smooth peaks and dips, are left out.", "A reflectance is a flat surface's at normal incidence, and the colour is that of its mirror reflection in daylight. They and ε are means over polarisations. The film is free-standing and has that mean ε, and the sunlight is AM1.5G. The sphere is far smaller than the wavelength, and a value for a range is a mean over photon energy. The dip is the lowest clear local minimum from 390 to 750 nm, and its place is only rough.", "The 4f electrons of Sm are held in the core, so every transition from or to them is missing.", "The lowest plasmon is taken as the first energy at which ε₁ rises through zero with an ε₂ under 2, or under 5 if that zero is sharp. The strongest peak of energy loss can lie far higher. Over 8 eV ε₁ often grazes zero, so the plasmon can be many eV wide, and another zero could have counted. Its energy hasn't been tested against measurement.", "The remaining notes are on the crystal's structure and ground state.", "Sm is calculated as trivalent, with its 4f electrons held in the core, so their moment and levels are left out. Its PAW file is pslibrary's, regenerated with an added f projector that was set by agreement with VASP."], "structure": {"cell": {"a": 8.925}, "sites": [["Sm", "12e", 0.2919, 0, 0], ["Ni", "24h", 0, 0.3352, 0.3352], ["Ga", "8c", 0.25, 0.25, 0.25]], "relaxed_in": "r²SCAN", "starting_structure": "a measured one from the Crystallography Open Database"}, "values": {"unscreened_plasma_energy_of_free_electrons_eV": 2.04, "lowest_plasmon_eV": 14.02, "interband_onset_eV": null, "reflectance_percent": {"450 nm": 51, "550 nm": 68, "633 nm": 70, "650 nm": 71}, "permittivity_at_633_nm": {"ε1": -15, "ε2": 27}, "dip_in_reflectance": {"wavelength_nm": 390, "reflectance_percent": 47}, "interband_ε2": {"0.5 eV": 97, "0.75 eV": 63, "1 eV": 38, "1.25 eV": 27, "1.5 eV": 35, "2 eV": 24, "3 eV": 11, "5 eV": 7.0}, "plasmonic_quality_−ε1/ε2_at_633_nm": 0.57, "colour_CIELAB": {"L*": 85, "a*": -2, "b*": 14, "C*": 14}, "sunlight_absorbed_by_an_opaque_piece_percent": 38, "daylight_through_a_10_nm_film_percent": 23, "absorption_of_a_small_sphere_in_water_um2_per_um3": {"400 to 700 nm": 18, "700 to 1350 nm": 3.6}, "mean_interband_ε2_from_800_to_2500_nm": 48}, "ground_state": {"method": "r²SCAN", "program": "our DFT code", "energy_above_hull_meV_per_atom": 1, "magnetic_order_without_4f_moments": "none"}, "notes_on_the_results": {"notes": ["The mean ε₁ first rises through zero at 0.23 eV, but with an ε₂ of 148 that is too damped to count as a plasmon. The lowest zero that is sharp, or has little loss, is the plasmon at 14.02 eV.", "Up to 8 eV, the mean ε₂ of the transitions between bands has a local peak of 51 at 1.7 eV. It is already over 1 at 0.3 eV, the lowest energy that is looked at, so no onset is given. A clear window, in which it stays under 1 just above the plasmon, is looked for only where the plasmon lies under 5 eV.", "The absorption of a small sphere of it in water has no strong, clear peak between 0.5 and 5 eV, but rises to 75 μm² per μm³ by 5 eV. The sphere's plasmon needs ε₁ near −3.5 and a small ε₂."]}, "run_times": {"this_property": ["Our DFT code, r²SCAN single point with independent-particle optics (22 atoms, 6×6×6 k-mesh, 365 bands, k·p interpolation between the k-points): 4.5 min on 4 vCPUs (AMD EPYC)."]}}